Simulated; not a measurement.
{"formula": "MgSb2O6", "space_group": "P4_2/mnm", "property": "infrared spectrum", "method": {"name": "r²SCAN, from the harmonic vibrations at Γ and the Born charges", "program": "dft", "known_error": "In our tests of r²SCAN on 200 measured infrared and Raman lines of 41 crystals, half of the frequencies were within 1.6% and nine in ten within 7%, soft ones worst, but no intensity was compared with a measurement."}, "notes": ["By symmetry, the optical modes are 4A1g + 2B1g + 4B2g + 6Eg, seen in Raman spectra alone; 4A2u + 8Eu, seen in infrared spectra alone; and A1u + 2A2g + 5B1u + B2u, seen in neither.", "The lines are at their harmonic, transverse frequencies. Stability away from Γ wasn't calculated. Intensities are areas, averaged over directions and for a mole of the formula as it's written. A relative one has the largest as 100, and is null where symmetry forbids the line. Brackets give the direction of the field that is absorbed. Only the main shares of the kinetic energy are given. A line with no motion named may still stretch bonds.", "The values leave out spin–orbit coupling.", "The remaining notes are on the crystal's structure and ground state.", "The gap in r²SCAN is typically 20 to 30% too narrow, by our tests."], "caution": "Some of these results are doubtful; see the notes after them.", "structure": {"cell": {"a": 4.668, "c": 9.264}, "sites": [["Mg", "2a", 0, 0, 0], ["Sb", "4e", 0, 0, 0.3323], ["O", "4f", 0.3101, 0.3101, 0], ["O", "8j", 0.3016, 0.3016, 0.328]], "relaxed_in": "r²SCAN", "starting_structure": "a measured one from the Crystallography Open Database"}, "values": {"infrared_active_lines": 12, "strongest_line_cm-1": 650, "its_intensity_km_per_mol": 2106, "total_intensity_km_per_mol": 6649, "highest_polar_longitudinal_frequency_cm-1": 797, "lines": [{"frequency_cm-1": 114, "symmetry": "Eg", "relative_intensity": null, "raman_active": true, "kinetic_energy": "Sb 89%"}, {"frequency_cm-1": 125, "symmetry": "B1g", "relative_intensity": null, "raman_active": true, "kinetic_energy": "O 100%"}, {"frequency_cm-1": 182, "symmetry": "Eu (⊥ c)", "relative_intensity": 0, "raman_active": false, "kinetic_energy": "Sb 52%, Mg 33%"}, {"frequency_cm-1": 187, "symmetry": "B1u", "relative_intensity": null, "raman_active": false, "kinetic_energy": "Sb 82%"}, {"frequency_cm-1": 199, "symmetry": "A1u", "relative_intensity": null, "raman_active": false, "kinetic_energy": "O 100%"}, {"frequency_cm-1": 237, "symmetry": "Eg", "relative_intensity": null, "raman_active": true, "kinetic_energy": "Sb 65%, O 35%"}, {"frequency_cm-1": 249, "symmetry": "B2g", "relative_intensity": null, "raman_active": true, "kinetic_energy": "Sb 79%, O 21%"}, {"frequency_cm-1": 251, "symmetry": "A2g", "relative_intensity": null, "raman_active": false, "kinetic_energy": "O 100%"}, {"frequency_cm-1": 274, "symmetry": "Eu (⊥ c)", "relative_intensity": 12, "raman_active": false, "kinetic_energy": "O 74%"}, {"frequency_cm-1": 281, "symmetry": "Eu (⊥ c)", "relative_intensity": 56, "raman_active": false, "kinetic_energy": "O 74%, Mg 18%"}, {"frequency_cm-1": 290, "symmetry": "Eg", "relative_intensity": null, "raman_active": true, "kinetic_energy": "O 65%, Sb 35%"}, {"frequency_cm-1": 320, "symmetry": "A1g", "relative_intensity": null, "raman_active": true, "kinetic_energy": "Sb 97%"}, {"frequency_cm-1": 322, "symmetry": "Eu (⊥ c)", "relative_intensity": 1, "raman_active": false, "kinetic_energy": "Mg 60%, O 29%"}, {"frequency_cm-1": 322, "symmetry": "B1g", "relative_intensity": null, "raman_active": true, "kinetic_energy": "O 100%"}, {"frequency_cm-1": 359, "symmetry": "Eu (⊥ c)", "relative_intensity": 14, "raman_active": false, "kinetic_energy": "Mg 60%, Sb 35%"}, {"frequency_cm-1": 362, "symmetry": "B1u", "relative_intensity": null, "raman_active": false, "kinetic_energy": "Mg 67%, O 27%"}, {"frequency_cm-1": 389, "symmetry": "B2u", "relative_intensity": null, "raman_active": false, "kinetic_energy": "O 100%"}, {"frequency_cm-1": 396, "symmetry": "A2u (∥ c)", "relative_intensity": 0, "raman_active": false, "kinetic_energy": "Mg 77%, Sb 17%"}, {"frequency_cm-1": 408, "symmetry": "A2g", "relative_intensity": null, "raman_active": false, "kinetic_energy": "O 100%"}, {"frequency_cm-1": 468, "symmetry": "Eg", "relative_intensity": null, "raman_active": true, "kinetic_energy": "O 96%"}, {"frequency_cm-1": 483, "symmetry": "A2u (∥ c)", "relative_intensity": 99, "raman_active": false, "kinetic_energy": "O 69%, Mg 16%, Sb 15%", "motion": "stretches Mg–O and Sb–O"}, {"frequency_cm-1": 507, "symmetry": "Eu (⊥ c)", "relative_intensity": 5, "raman_active": false, "kinetic_energy": "O 91%", "motion": "stretches Mg–O"}, {"frequency_cm-1": 530, "symmetry": "A1g", "relative_intensity": null, "raman_active": true, "kinetic_energy": "O 99%", "motion": "stretches Mg–O"}, {"frequency_cm-1": 544, "symmetry": "B1u", "relative_intensity": null, "raman_active": false, "kinetic_energy": "O 82%, Mg 16%", "motion": "stretches Mg–O"}, {"frequency_cm-1": 555, "symmetry": "Eg", "relative_intensity": null, "raman_active": true, "kinetic_energy": "O 98%", "motion": "stretches Sb–O"}, {"frequency_cm-1": 596, "symmetry": "Eu (⊥ c)", "relative_intensity": 18, "raman_active": false, "kinetic_energy": "O 91%", "motion": "stretches Sb–O and Mg–O"}, {"frequency_cm-1": 610, "symmetry": "B2g", "relative_intensity": null, "raman_active": true, "kinetic_energy": "O 87%", "motion": "stretches Mg–O and Sb–O"}, {"frequency_cm-1": 614, "symmetry": "A2u (∥ c)", "relative_intensity": 6, "raman_active": false, "kinetic_energy": "O 99%", "motion": "stretches Sb–O"}, {"frequency_cm-1": 639, "symmetry": "Eg", "relative_intensity": null, "raman_active": true, "kinetic_energy": "O 94%", "motion": "stretches Sb–O"}, {"frequency_cm-1": 650, "symmetry": "Eu (⊥ c)", "relative_intensity": 100, "raman_active": false, "kinetic_energy": "O 94%", "motion": "stretches Sb–O"}, {"frequency_cm-1": 657, "symmetry": "A1g", "relative_intensity": null, "raman_active": true, "kinetic_energy": "O 100%", "motion": "stretches Sb–O"}, {"frequency_cm-1": 667, "symmetry": "B1u", "relative_intensity": null, "raman_active": false, "kinetic_energy": "O 99%", "motion": "stretches Sb–O"}, {"frequency_cm-1": 698, "symmetry": "B1u", "relative_intensity": null, "raman_active": false, "kinetic_energy": "O 81%", "motion": "stretches Sb–O"}, {"frequency_cm-1": 722, "symmetry": "B2g", "relative_intensity": null, "raman_active": true, "kinetic_energy": "O 95%", "motion": "stretches Sb–O and Mg–O"}, {"frequency_cm-1": 730, "symmetry": "A1g", "relative_intensity": null, "raman_active": true, "kinetic_energy": "O 98%", "motion": "stretches Sb–O"}, {"frequency_cm-1": 779, "symmetry": "A2u (∥ c)", "relative_intensity": 3, "raman_active": false, "kinetic_energy": "O 99%", "motion": "stretches Sb–O"}, {"frequency_cm-1": 799, "symmetry": "B2g", "relative_intensity": null, "raman_active": true, "kinetic_energy": "O 97%", "motion": "stretches Sb–O"}]}, "ground_state": {"method": "r²SCAN", "program": "dft", "energy_above_hull_meV_per_atom": 0, "magnetic_order": "none"}, "notes_on_the_results": {"notes": ["The second strongest line, at 483 cm⁻¹, is 99% as strong as the strongest, so a small error could make them change places.", "The Born charges, as means over directions and each element's atoms, are 2.19 for Mg, 4.91 for Sb and −2.00 for O."]}, "run_times": {"this_property": ["r²SCAN DFPT Γ-point phonons, permittivity and Born charges with their ground state (18 atoms, 64 k-points, 64-point k-mesh for the density and further k-points of its own for the field's response): 41 s on 16 vCPUs (AMD EPYC)."]}}